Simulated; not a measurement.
{"formula": "BiHfSbO6", "space_group": "P-31c", "property": "elastic stiffness", "method": {"name": "r²SCAN, from the stresses under strains of about 1% with the atoms relaxed, at 0 K", "program": "dft", "known_error": "In our tests of r²SCAN on semiconductors and insulators without moments, the bulk modulus was typically 6% from the measured one (167 crystals), and the shear modulus 4%, mostly too high (57)."}, "notes": ["The constants are the independent ones, in Voigt's notation, with x along a and y in the plane of a and b.", "The first three moduli are a polycrystal's, as Hill's means of Reuss's and Voigt's bounds, and they give the sound speeds and the Debye temperature. The hydrostatic bulk modulus is a single crystal's, in the limit of zero pressure. The minimum conductivity is Cahill's estimate of what vibrations alone would carry in the same solid fully disordered, at high temperature, and isn't the crystal's.", "An elastically stable crystal can still have unstable vibrations.", "The values leave out spin–orbit coupling.", "The remaining notes are on the crystal's structure and ground state.", "With spin–orbit coupling a gap in r²SCAN is usually too narrow, so it needn't be nearer the real one than the gap without."], "structure": {"cell": {"a": 5.406, "c": 9.839}, "sites": [["Bi", "2b", 0, 0, 0], ["Hf", "2c", "1/3", "2/3", 0.25], ["Sb", "2d", "2/3", "1/3", 0.25], ["O", "12i", 0.0133, 0.3714, 0.6392]], "relaxed_in": "r²SCAN", "starting_structure": "a calculated one from the Alexandria database"}, "values": {"bulk_modulus_GPa": 144, "shear_modulus_GPa": 65.8, "young_modulus_GPa": 171, "poisson_ratio": 0.3, "elastically_stable": true, "elastic_constants_GPa": {"C11": 280, "C12": 133, "C13": 98.8, "C33": 154, "C44": 71.3, "C15": 18.1}, "density_g_per_cm3": 8.07, "hydrostatic_bulk_modulus_GPa": 135, "bulk_modulus_bounds_GPa": [135, 153], "shear_modulus_bounds_GPa": [62.8, 68.9], "universal_anisotropy_index": 0.61, "bulk_over_shear_modulus": 2.19, "young_moduli_along_x_y_z_GPa": [186, 186, 107], "linear_compressibilities_along_x_y_z_per_TPa": [1.26, 1.26, 4.86], "longitudinal_sound_speed_km_per_s": 5.36, "transverse_sound_speed_km_per_s": 2.86, "mean_sound_speed_km_per_s": 3.19, "debye_temperature_K": 396, "minimum_lattice_thermal_conductivity_W_per_m_K": 1.1}, "ground_state": {"method": "r²SCAN", "program": "dft", "energy_above_hull_meV_per_atom": 78, "magnetic_order": "none"}, "notes_on_the_results": {"notes": ["The remaining notes are on the crystal's structure and ground state.", "Without spin–orbit coupling, a wide gap in r²SCAN of an oxide of Bi is typically within about 10% of the measured edge of absorption."]}, "run_times": {"this_property": ["r²SCAN relaxation in a fixed cell for the elastic constants, 5 runs (18 atoms, 75 k-points): from 6 s (1 step) to 22 s (6 steps) on 16 vCPUs (AMD EPYC), summing to 73 s."]}}